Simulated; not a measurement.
{"formula": "Ta2Ru3Rh3", "space_group": "Pmmm", "property": "magnetic ground state among collinear orders", "method": {"name": "r²SCAN", "program": "dft", "known_error": "On metals with no moment on V to Ni or in an f shell in our tests, it told rightly whether a magnet has a net moment or is an antiferromagnet in 4 of 7, gave moments to 7 of 18 that have no magnetic order, and made weak magnets' moments several times too large. Its competing phases and elements may have used any of our builds. Put on one zero, their energies agreed within 0.13 meV per atom in nine of ten, but about one magnetic run in fifty ended in another state."}, "notes": ["The moments are spins alone, and a site's is that within a sphere whose radius is about 0.4 of its atom's shortest bond.", "A label such as Ru1 counts that element's sites, in the structure's order.", "The values with spin–orbit coupling rest on a further run, with no atom moved and the spins started along c. All the others leave it out."], "caution": "Some of these results are doubtful; see the notes after them.", "values": {"magnetic_order": "ferromagnetic", "kind_of_order_is_decided_in_this_method": false, "net_moment_μB_per_formula_unit": 0.25, "magnetisation_T": 0.025, "site_moments_μB": {"Ru1": 0.04, "Ru2": 0.13}, "spin_polarisation_at_fermi_level_percent": -3, "with_spin_orbit": {"net_spin_moment_μB_per_formula_unit": 0.22}, "without_it_on_the_same_k_points": {"net_spin_moment_μB_per_formula_unit": 0.25}, "list_of_orders": [{"order": "parallel spins", "energy_meV_per_magnetic_atom": 0}, {"order": "no moments", "energy_meV_per_magnetic_atom": 1.2}]}, "structure": {"cell": {"a": 3.862, "b": 3.872, "c": 7.734}, "sites": [["Ta", "2q", 0, 0, 0.2491], ["Ru", "1b", 0.5, 0, 0], ["Ru", "1d", 0.5, 0, 0.5], ["Ru", "1e", 0, 0.5, 0], ["Rh", "1g", 0, 0.5, 0.5], ["Rh", "2t", 0.5, 0.5, 0.251]], "relaxed_in": "r²SCAN", "starting_structure": "a calculated one from the Alexandria database"}, "ground_state": {"method": "r²SCAN", "program": "dft", "energy_above_hull_meV_per_atom": 27}, "notes_on_the_results": {"notes": ["By their coarse meshes of k-points, the list's energies can be several meV off.", "The polarisation is averaged over about 0.1 eV, and is negative since it favours the minority spin.", "The magnetic order is undecided, since the lowest states are too close to rank with confidence. The values are for one of them. DFT often gives a metal weak moments that the real one lacks, so this one's may not be real.", "This is the lowest state found from nine collinear starts. The list's distances and energies, per magnetic atom, are from rougher runs with fewer k-points, on the structure relaxed from parallel spins. With the two compared states relaxed and with the full k-points, the best other state lies 0.6 meV per magnetic atom higher. The atoms that count as magnetic here are 1/3 of the Ru."]}}